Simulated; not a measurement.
{"formula": "BaWF7", "space_group": "P2_1/m", "property": "refractive index and optical absorption", "method": {"name": "r²SCAN+U by independent particles, moved to HSE06's gap, without excitons, local fields, phonons or spin–orbit coupling", "program": "dft", "known_error": "We have no test on magnets, and in our tests on 54 other crystals with direct gaps over 1.2 eV, it missed the refractive index measured below the gap by 3% on average."}, "notes": ["Those differ slightly, which adds to the error of any difference between the runs, and can by itself fail a check.", "In a magnet one shift for all transitions is crude, and those within an ion's own shell, which colour many such crystals, are missing. If p, d or f levels of W form a band edge, spin–orbit coupling mixes them, which can brighten a weak or forbidden transition, though not one that parity forbids, and can shrink the spread between polarisations.", "Spin–orbit coupling, which is left out, may change the gap and this spectrum.", "The onsets share the error of HSE06's gap. In our one test on a magnet of a 4d or 5d metal HSE06's gap was about 2 eV wider than the measured one, and in 44 magnetic insulators of 3d metals it missed by 0.7 eV on average.", "Coordinates of k are in the reciprocal axes of the conventional cell.", "The remaining notes are on the crystal's structure and ground state.", "The gap in r²SCAN+U may be too narrow, but a U on Mo or W can also open a gap in a crystal that is really a metal.", "The magnetic orders were compared without spin–orbit coupling, which is strong on W, and can change which is lowest.", "r²SCAN+U can choose the wrong magnetic order, or give one to a crystal that really has none.", "A U can give moments to a compound with one d electron that really has none, as it does the metal SrVO₃, and VO₂, whose ions really pair."], "caution": "Some of these results are doubtful; see the notes after them.", "structure": {"cell": {"a": 5.029, "b": 7.491, "c": 6.912, "beta": 94.13}, "sites": [["Ba", "2e", 0.0339, 0.25, 0.2986], ["W", "2e", 0.4561, 0.25, 0.7751], ["F", "2e", 0.1499, 0.25, 0.9326], ["F", "2e", 0.5799, 0.25, 0.5104], ["F", "2e", 0.6128, 0.25, 0.0441], ["F", "4f", 0.2013, 0.0799, 0.6434], ["F", "4f", 0.321, 0.5421, 0.2064]], "relaxed_in": "r²SCAN+U (U = 3 eV on W)", "starting_structure": "a guess, made by putting other elements into another crystal's structure, and relaxing or resizing it with learned potentials"}, "values": {"refractive_index_at_long_wavelengths": 1.63, "electronic_permittivity": 2.66, "refractive_index_at_589_nm": 1.64, "refractive_index_at_589_nm_by_polarisation": {"along b": 1.62, "at 30° from a": 1.63, "at 34° from c": 1.66}, "birefringence_at_long_wavelengths": 0.019, "birefringence_at_589_nm": 0.037, "abbe_number": null, "onset_of_direct_absorption_at_1_per_μm_eV": 5.14, "onset_above_band_gap_eV": 3.24, "onset_of_direct_absorption_at_10_per_μm_eV": 6.3, "direct_absorption_at_589_nm_per_μm": 0.73, "efficiency_of_an_ideal_solar_cell_0.5_μm_thick_by_direct_absorption_percent": 2.3}, "ground_state": {"method": "r²SCAN+U", "program": "dft", "energy_above_hull_meV_per_atom": 0, "magnetic_order": "ferromagnetic", "kind_of_order_is_decided_in_this_method": false}, "notes_on_the_results": {"notes": ["Every transition is moved up by 0.03 eV, which makes the least direct gap 1.89 eV, as in HSE06. That is also its band gap.", "The transition across r²SCAN+U's least direct gap, at the zone-boundary point k = (0, 0, 0.5), is forbidden or nearly so: its Kane energy 2|p|²/m is under 0.01 eV. No transition at that point up to 3.0 eV higher has a mean Kane energy of 1 eV.", "Direct absorption that is under 1 per μm, but can still matter in a thick piece, begins at the least direct gap of 1.89 eV.", "Some polarisation reaches 1 per μm at 2.02 eV, but from 2.13 to 5.09 eV none does, and only at 5.67 eV do they all. The first polarisation lies along b and the last at 36° from a, 90° apart. In between, the strongest absorption falls back to 0.00 per μm, at 2.29 eV.", "Up to 9 eV, the mean ε₂, smoothed, has peaks of 1.3 at 6.7 eV and 1.4 at 7.4 eV.", "Light of 589 nm lies above the direct gap, so the index there is the real part of a complex one, which we haven't tested and which can change fast with the wavelength. The mean index doesn't rise from 656 nm to 486, where it is 1.65 and 1.65, so it has no Abbe number.", "Sunlight (AM1.5G) offers 17.1 mA/cm² above the band gap of 1.89 eV, of which a film 500 nm thick on a mirror, with no reflection at its front, absorbs 1.6. With only the radiative loss of a perfect absorber with that gap, a film's efficiency would be 2.3%.", "A weaker band lies below the main absorption, and the onset at 1 per μm may be either's.", "The remaining notes are on the crystal's structure and ground state.", "Learned potentials relaxed some other structures of this formula and put them higher, and DFT didn't calculate them, so one may still be lower.", "The magnetic order is undecided, since the lowest states are too close to rank with confidence.", "The gap depends on the order: in r²SCAN+U and on the same k-points, another state, with opposed spins and no net moment, has a gap that is 0.07 eV wider."]}, "run_times": {"this_property": ["HSE06 single point with band energies (18 atoms, 36 k-points, bands at 6 k-points, spin-polarised): 54 s on 16 vCPUs (AMD EPYC).", "PBEsol+U single point, 2 runs (18 atoms, 12 k-points, spin-polarised): 9 s each on 4 vCPUs (AMD EPYC).", "PBEsol+U search for the lowest filling of the orbitals (18 atoms, 12 k-points, spin-polarised, light settings): 86 s on 4 vCPUs (AMD EPYC).", "HSE06 single point with band energies (18 atoms, 36 k-points, bands at 6 k-points, spin-polarised): 5.4 min on 16 vCPUs (AMD EPYC).", "r²SCAN+U single point with independent-particle optics, 2 runs (18 atoms, 160 k-points, spin-polarised): 43 s (1 k-point for the optics, 47 empty bands) and 39 min (76 empty bands) on 16 vCPUs (AMD EPYC).", "Together these used 12 vCPU-hours."]}}